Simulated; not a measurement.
{"formula": "NaCaScF6", "space_group": "P4_2nm", "property": "relaxed structure and formation energy", "method": {"name": "r²SCAN", "program": "dft", "known_error": "On oxides and halides in our tests, it missed measured formation enthalpies by 0.07 eV per atom and volumes by 1% on average. Its competing phases and elements may have used any of our builds. Put on one zero, their energies agreed within 0.13 meV per atom in nine of ten, but about one magnetic run in fifty ended in another state."}, "notes": ["A learned potential took the relaxation's first steps, and DFT finished it. No distortion of lower symmetry was looked for, except any that an order of spins or orbitals brings, so the crystal may be unstable against one.", "The hull is built from a list of measured and predicted phases of these elements, in the same method. Most of those were relaxed by a learned potential and then loosely by DFT, which in a few left the potential's cell as it was.", "In our tests the cohesive energies of 22 transition metals missed by 0.4 eV per atom on average, and a compound carries its elements' errors in proportion.", "A label such as F1 counts that element's sites, in the structure's order.", "The formation energy is relative to bcc Na, fcc Ca, hcp Sc (ferromagnetic in r²SCAN, unlike the real metal; the moments lower that metal by about 40 meV per Sc atom) and F₂ molecules.", "Our list of phases has no other structure of this formula, so none was compared.", "The gap of a halide in r²SCAN is typically 25 to 35% too narrow, by our tests."], "values": {"formation_energy_eV_per_atom": -3.967, "energy_above_hull_meV_per_atom": 25, "cohesive_energy_eV_per_atom": 5.35, "band_gap_eV": 7.58, "gap_is_direct": true, "least_direct_gap_eV": 7.58, "density_g_per_cm3": 2.84, "volume_Å3_per_atom": 14.41, "magnetic_order": "none", "dimensions_of_bonding": 3, "is_polar": true, "nearest_neighbours_Å": {"Sc–F": 2.02, "Ca–F": 2.23, "Na–F": 2.26}, "neighbours": {"Na": "6 F (2 at 2.26 and 4 at 2.32 Å) [NaF₆ octahedron, angles 71 to 103°]", "Ca": "6 F (2 at 2.23, 2 at 2.26 and 2 at 2.28 Å) [CaF₆ octahedron, angles 71 to 101°]", "Sc": "6 F (2 at 2.02 and 4 at 2.03 Å) [ScF₆ octahedron, angles 81 to 98°]", "F1": "1 Sc at 2.03 Å, 1 Na at 2.26 Å and 1 Ca at 2.28 Å", "F2": "1 Sc at 2.02 Å, 1 Ca at 2.23 Å and 1 Na at 2.32 Å", "F3": "1 Sc at 2.03 Å, 1 Ca at 2.26 Å and 1 Na at 2.32 Å"}, "shortest_distances_of_other_pairs_Å": {"Na–Ca": 3.37, "Na–Sc": 3.4, "Ca–Sc": 3.4}, "lowest_mixture_of_other_formulas": [{"formula": "NaScF4", "space_group": "P3_1", "share_of_atoms": 0.667, "formation_energy_eV_per_atom": -3.865}, {"formula": "CaF2", "space_group": "Fm-3m", "share_of_atoms": 0.333, "formation_energy_eV_per_atom": -4.245, "structure_is_from": "the Materials Project"}], "energy_above_that_mixture_meV_per_atom": 25}, "structure": {"cell": {"a": 5.051, "c": 10.167}, "sites": [["Na", "2a", 0, 0, 0], ["Ca", "2a", 0, 0, 0.3312], ["Sc", "2a", 0, 0, 0.6656], ["F", "4c", 0.1846, 0.1846, 0.5143], ["F", "4c", 0.1884, 0.1884, 0.8145], ["F", "4c", 0.2165, 0.2165, 0.1695]], "relaxed_in": "r²SCAN", "before_relaxation": {"source": "a calculated one from the Alexandria database", "space_group": "P4_2nm", "cell": {"a": 5.129, "c": 10.28}, "sites": [["Na", "2a", 0, 0, 0], ["Ca", "2a", 0, 0, 0.3307], ["Sc", "2a", 0, 0, 0.6656], ["F", "4c", 0.1832, 0.1832, 0.5142], ["F", "4c", 0.1893, 0.1893, 0.8132], ["F", "4c", 0.218, 0.218, 0.1708]]}}, "notes_on_the_results": {"notes": ["Through its 6 F, Na shares edges with 1 Ca and 1 Sc, and corners with 4 Ca and 4 Sc. Through its 6 F, Ca shares edges with 1 Na and 1 Sc, and corners with 4 Na and 4 Sc. Through its 6 F, Sc shares edges with 1 Na and 1 Ca, and corners with 4 Na and 4 Ca.", "No moments survive from a start with parallel spins.", "The band gap is direct, at Γ."]}, "run_times": {"relaxation_and_ground_state": ["The learned potential PET-MAD, first guess at the structure, which DFT may not use (18 atoms): 12 s on 4 vCPUs (Intel Xeon).", "r²SCAN single point, 2 runs (18 atoms): 24 s (75 k-points, spin-polarised) and 27 s (144 k-points) on 4 vCPUs (Intel Xeon).", "r²SCAN relaxation (18 atoms, 75 k-points, 4 steps): 4 s on 16 vCPUs (AMD EPYC).", "r²SCAN single point with band energies (18 atoms, 75 k-points, bands at 43 k-points): 7 s on 16 vCPUs (AMD EPYC).", "r²SCAN single point with band energies (18 atoms, 75 k-points, bands at 3 k-points): 17 s on 4 vCPUs (Intel Xeon).", "Together these used 8.3 vCPU-minutes."]}}